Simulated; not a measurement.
{"formula": "Tl5Te2Cl", "space_group": "I4/mcm", "property": "dielectric response", "method": {"name": "r²SCAN perturbation theory for the field, and r²SCAN+rVV10 finite displacements for the vibrations, at 0 K", "program": "dft", "known_error": "In our tests against measurements, in r²SCAN, electronic permittivities were typically 5% off (81 crystals)."}, "notes": ["The remaining notes are on the crystal's structure and ground state.", "The ground state's two gaps alone don't show whether spin–orbit coupling has inverted the bands."], "caution": "Some of these results are doubtful; see the notes after them.", "structure": {"cell": {"a": 8.999, "c": 12.658}, "sites": [["Tl", "4c", 0, 0, 0], ["Tl", "16l", 0.1487, 0.6487, 0.1564], ["Te", "8h", 0.3448, 0.8448, 0], ["Cl", "4a", 0, 0, 0.25]], "relaxed_in": "r²SCAN+rVV10", "starting_structure": "a calculated one from the Materials Cloud three-dimensional crystals database, as copied in the data set Massive Atomic Diversity"}, "values": {"static_permittivity": null, "electronic_permittivity": null, "ionic_permittivity": null, "refractive_index": null, "principal_refractive_indices": null, "birefringence": null, "reflectance_below_the_gap": null, "electronic_polarisability_Å3_per_formula_unit": null, "static_permittivity_tensor": null, "electronic_permittivity_tensor": null, "born_charges_e": null, "infrared_active_frequencies_cm-1": null, "permittivity_that_each_adds": null, "other_optical_frequencies_cm-1": null, "highest_polar_longitudinal_frequency_cm-1": null}, "ground_state": {"method": "r²SCAN+rVV10", "program": "dft", "energy_above_hull_meV_per_atom": 8, "magnetic_order": "none"}, "notes_on_the_results": {"notes": ["The numbers that follow are only as calculated, and are too unsure to count as results. In r²SCAN+rVV10 the least direct gap is only 0.12 eV, under our limit of 0.3 eV, below which the response to a field may not be converged.", "Electronic permittivity ε∞, with the ions held: 13.15 in the plane of a and b and 12.95 along c, with a mean of 13.08. Well below the gap and above the vibrations, the mean gives a refractive index of 3.617, and the birefringence is 0.028, with the lower index for a field along c. The least direct gap is only 0.12 eV in r²SCAN+rVV10, whose gaps are usually too narrow, so the electronic permittivity and the figures that grow with it may be too large. In our tests r²SCAN's ε∞ was 7% above measurement in GaAs, but 29% in Cu₂O, whose band edge has d states.", "Born charges in e, as means over directions: Tl1 +2.14 (principal values +1.60, +2.41 and +2.41), Tl2 +2.09 (principal values +1.75, +2.17 and +2.36), Te −4.08 (principal values −4.69, −3.92 and −3.63), Cl −2.37.", "Static permittivity, with the ions free and the cell held: 57.4 in the plane of a and b and 39.6 along c, with a mean of 51.5. Of the 38.4 that the ions add to the mean permittivity, 19.7 comes from the vibration at 38 cm⁻¹ (kinetic energy 46% Tl and 46% Cl), 4.86 from that at 72 cm⁻¹ (63% Te and 33% Tl) and 3.84 from that at 52 cm⁻¹ (76% Tl and 23% Cl). The lowest vibration that adds 0.1 or more is at 17 cm⁻¹ (85% Tl and 12% Cl), and adds 1.86. The polar vibrations' mean frequency, weighted by what each adds and taken over inverse squares, is 39 cm⁻¹.", "Optical vibrations at Γ, without the longitudinal shift, run from 17 to 139 cm⁻¹, and number 45. The lowest optical vibration's kinetic energy is 89% Tl and 11% Te, and the highest one's 99% Cl. With the field that a long polar wave brings, the polar vibrations reach 116 cm⁻¹ at most, so the highest frequency is still the 139 of one that isn't polar.", "The lowest frequency is too near zero to tell whether the crystal would distort, since for such a vibration a real one under 20 cm⁻¹ can't be told from an imaginary one.", "Spin–orbit coupling may invert the bands, and these values, which leave it out, could then be far off.", "The remaining notes are on the crystal's structure and ground state.", "Another structure of this formula, one built by analogy with a form of Tl₅Se₂Cl, in space group P4/ncc, lies 6 meV per atom below the crystal.", "In r²SCAN+rVV10, a gap as narrow as this crystal's is often half the real one, or less."]}, "run_times": {"this_property": ["r²SCAN+rVV10 finite-difference Γ-point phonons with their ground state, 2 runs (16 atoms): 2.8 min (75 k-points) and 12 min (7×7×7 k-mesh) on 16 vCPUs (Intel Xeon).", "r²SCAN DFPT permittivity and Born charges with their ground state (16 atoms, 75 k-points, further k-points of its own for the field's response): 2.3 min on 16 vCPUs (Intel Xeon).", "Together these used 4.4 vCPU-hours."]}}